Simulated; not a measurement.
{"formula": "La2Ni2O5", "space_group": "C2/c", "property": "dielectric response", "method": {"name": "PBEsol+U (U = 6.2 eV on Ni) perturbation theory, at 0 K, in its magnetic order", "program": "dft", "known_error": "In our tests of PBEsol on magnetic insulators, nearly all with a U, the electronic permittivity was typically 17% above the measured one (17 crystals, whose mean errors ran from 5 to 40%), and the static one typically 15% off, mostly too high, and at worst by about 43% (19, many measured at room temperature)."}, "notes": ["The indices and the reflectance, at normal incidence, hold well below the gap and above the vibrations, and the polarisability is by Clausius and Mossotti's relation. A single permittivity is a mean over directions, and the single index and the reflectance follow from the mean electronic permittivity. The principal indices are listed lowest first, and the birefringence is their spread.", "Tensors have x along a and y in the plane of a and b, and a Born tensor is that of the atom at its site's listed position, with a row for each direction of the field. An element's sites are numbered in the structure's order.", "The listed frequencies are harmonic, at Γ and transverse, with each degenerate set given once. Stability away from Γ wasn't calculated.", "The remaining notes are on the crystal's structure and ground state.", "In our tests on oxides of divalent Mn or Ni, the gap in r²SCAN with a U was mostly too narrow, by up to 1.8 eV.", "r²SCAN+U can choose the wrong magnetic order, or give one to a crystal that really has none."], "caution": "The crystal's structure or ground state is in some doubt; see the notes after the results.", "values": {"static_permittivity": 21.5, "electronic_permittivity": 5.81, "ionic_permittivity": 15.7, "refractive_index": 2.41, "principal_refractive_indices": [2.341, 2.411, 2.475], "birefringence": 0.134, "reflectance_below_the_gap": 0.171, "electronic_polarisability_Å3_per_formula_unit": 16.7, "static_permittivity_tensor": [[21.6, 0, 1.2], [0, 18.7, 0], [1.2, 0, 24.1]], "electronic_permittivity_tensor": [[6.1, 0, -0.13], [0, 5.81, 0], [-0.13, 0, 5.51]], "born_charges_e": [{"site": "La", "mean": 4.33, "tensor": [[4.46, -0.14, -0.19], [-0.08, 3.81, -0.27], [-0.1, -0.18, 4.73]]}, {"site": "Ni1", "mean": 1.01, "tensor": [[1.77, 0.17, -0.48], [-0.14, 1.68, 0.49], [-0.37, 0.47, -0.41]]}, {"site": "Ni2", "mean": 2.12, "tensor": [[2.2, -0.14, 0.03], [0.05, 2.27, 0.06], [-0.03, 0.14, 1.88]]}, {"site": "O1", "mean": -2.48, "tensor": [[-2.92, 0, 0.1], [0, -2.2, 0], [0.08, 0, -2.33]]}, {"site": "O2", "mean": -2.33, "tensor": [[-2.28, -0.16, 0.04], [-0.33, -2.59, 0.06], [0.06, 0.05, -2.12]]}, {"site": "O3", "mean": -2.33, "tensor": [[-2.71, -0.38, 0.32], [-0.22, -2.1, 0.1], [0.2, 0.01, -2.18]]}], "infrared_active_frequencies_cm-1": [64, 107, 120, 145, 150, 152, 163, 164, 185, 195, 210, 223, 231, 234, 257, 257, 294, 305, 338, 353, 379, 391, 397, 432, 466, 557, 565, 582, 584, 671], "permittivity_that_each_adds": [0.09, 0.47, 0.04, 2.44, 2.37, 0.36, 1.75, 2.28, 0.07, 0.01, 0.09, 0.48, 0.0, 0.5, 0.11, 1.02, 1.15, 0.03, 0.66, 0.1, 0.48, 0.01, 0.3, 0.16, 0.0, 0.0, 0.29, 0.29, 0.01, 0.1], "other_optical_frequencies_cm-1": [78, 79, 116, 137, 150, 154, 160, 195, 210, 233, 283, 311, 329, 334, 418, 485, 510, 519, 578, 613, 667], "highest_polar_longitudinal_frequency_cm-1": 701}, "structure": {"cell": {"a": 7.843, "b": 7.814, "c": 7.506, "beta": 94.43}, "sites": [["La", "8f", 0.2484, 0.2382, 0.2493], ["Ni", "4a", 0, 0, 0], ["Ni", "4b", 0, 0.5, 0], ["O", "4e", 0, 0.5581, 0.25], ["O", "8f", 0.0314, 0.2327, 0.456], ["O", "8f", 0.2318, 0.0361, 0.9754]], "relaxed_in": "r²SCAN+U (U = 2.4 eV on Ni)", "starting_structure": "a calculated one from the Materials Project"}, "ground_state": {"method": "r²SCAN+U", "program": "dft", "energy_above_hull_meV_per_atom": 92, "magnetic_order": "antiferromagnetic"}, "notes_on_the_results": {"notes": ["Perturbation theory here doesn't take r²SCAN+U with spin, so the crystal was relaxed again in PBEsol+U, with a U of 6.2 eV on Ni. These results are for that crystal, and the structure that is given is the one from which it began. The new cell is 1.2% smaller, and its gap on the k-mesh is 2.42 eV.", "Of the 15.7 that the ions add to the mean permittivity, 2.44 comes from the vibration at 145 cm⁻¹ (kinetic energy 56% Ni, 28% La and 16% O), 2.37 from that at 150 cm⁻¹ (50% Ni, 30% O and 20% La) and 2.28 from that at 164 cm⁻¹ (43% Ni, 39% La and 19% O). The lowest vibration that adds 0.1 or more is at 107 cm⁻¹ (66% La, 21% Ni and 13% O), and adds 0.47. The polar vibrations' mean frequency, weighted by what each adds and taken over inverse squares, is 177 cm⁻¹.", "The lowest optical vibration's kinetic energy is 92% La, and the highest one's 83% O and 17% Ni.", "The structure's symmetry forbids piezoelectricity.", "The remaining notes are on the crystal's structure and ground state.", "Another structure of this formula, one from the Materials Project in space group Ima2, lies 15 meV per atom below the crystal."]}, "run_times": {"this_property": ["PBEsol+U single point, 4 runs (18 atoms, spin-polarised): from 17 s (30 k-points, light settings) to 60 s (45 k-points) on 4 vCPUs (AMD EPYC), summing to 1.9 min.", "PBEsol+U single point (18 atoms, 192 k-points, spin-polarised): 50 s on 16 vCPUs (AMD EPYC).", "PBEsol+U search for the lowest filling of the orbitals, 2 runs (18 atoms, 16 k-points, spin-polarised, light settings): 19 s to 2.1 min each on 4 vCPUs (AMD EPYC).", "PBEsol+U relaxation (18 atoms, 45 k-points, spin-polarised, 8 steps): 61 s on 16 vCPUs (AMD EPYC).", "PBEsol+U single point with band energies, 3 runs (18 atoms, 192 k-points, spin-polarised): from 40 s (bands at 134 k-points) to 86 s (bands at 30 k-points) on 16 vCPUs, summing to 3.3 min.", "PBEsol+U DFPT Γ-point phonons, permittivity and Born charges with their ground state (18 atoms, 72 k-points, 288-point k-mesh for the field's response in a reduced basis, spin-polarised): 20 min on 32 vCPUs (Intel Xeon).", "Together these used 12 vCPU-hours."]}}